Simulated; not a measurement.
{"formula": "Rb2La2NpS6", "space_group": "C2/m", "property": "refractive index and optical absorption", "method": {"name": "r²SCAN+rVV10 by independent particles, moved to HSE06's gap, without excitons, local fields, phonons or spin–orbit coupling", "program": "dft", "known_error": "We have no test on magnets, and in our tests on 54 other crystals with direct gaps over 1.2 eV, it missed the refractive index measured below the gap by 3% on average."}, "notes": ["Spin–orbit coupling, which is left out, splits a partly filled f shell, and may change the gap and this spectrum markedly.", "The onsets share the error of HSE06's gap. We have no test on such magnets, and in our tests on four magnetic dioxides of actinides HSE06 missed the measured gap by 0.3 eV on average.", "Coordinates of k are in the reciprocal axes of the conventional cell.", "The remaining notes are on the crystal's structure and ground state.", "A partly filled 5f shell has several states in r²SCAN, and a calculation can end in one that is up to 0.1 eV per atom above the lowest, with another gap and another ranking of the magnetic orders.", "The ground state's moments on neptunium are the spins alone, without the orbital moments that spin–orbit coupling brings. The real moments on neptunium, and their order, may be quite different, or they may vanish.", "r²SCAN puts the filled 5f levels of neptunium too high and the empty ones too low, so the real gap may be much wider than r²SCAN's.", "With spin–orbit coupling a gap in r²SCAN+rVV10 is usually too narrow, so it needn't be nearer the real one than the gap without.", "r²SCAN+rVV10 can choose the wrong magnetic order, or give one to a crystal that really has none."], "caution": "The crystal's structure or ground state is in some doubt; see the notes after the results.", "values": {"refractive_index_at_long_wavelengths": 2.07, "electronic_permittivity": 4.27, "refractive_index_at_589_nm": 2.15, "refractive_index_at_589_nm_by_polarisation": {"perpendicular to the ab plane": 2.02, "along a": 2.21, "along b": 2.21}, "birefringence_at_long_wavelengths": 0.155, "birefringence_at_589_nm": 0.189, "abbe_number": 16, "onset_of_direct_absorption_at_1_per_μm_eV": 2.91, "onset_above_band_gap_eV": 0.1, "onset_of_direct_absorption_at_10_per_μm_eV": 3.85, "direct_absorption_at_589_nm_per_μm": 0, "efficiency_of_an_ideal_solar_cell_0.5_μm_thick_by_direct_absorption_percent": 4.0}, "structure": {"cell": {"a": 7.305, "b": 12.526, "c": 8.063, "beta": 107.72}, "sites": [["Rb", "4g", 0, 0.1705, 0], ["La", "4h", 0, 0.3345, 0.5], ["Np", "2c", 0, 0, 0.5], ["S", "4i", 0.2459, 0, 0.3081], ["S", "8j", 0.2212, 0.1591, 0.6913]], "relaxed_in": "r²SCAN+rVV10", "starting_structure": "a calculated one from the Alexandria database"}, "ground_state": {"method": "r²SCAN+rVV10", "program": "dft", "energy_above_hull_meV_per_atom": 44, "magnetic_order": "ferromagnetic", "kind_of_order_is_decided_in_this_method": false}, "notes_on_the_results": {"notes": ["Every transition is moved up by 1.36 eV, which makes the least direct gap 2.81 eV, as in HSE06. That is also its band gap.", "The transition across r²SCAN+rVV10's least direct gap, at the zone-boundary point k = (0.5, 0.5, −0.5), is forbidden or nearly so: its Kane energy 2|p|²/m is under 0.01 eV. The first transition at that point whose mean Kane energy is 1 eV or more lies 2.14 eV higher.", "Some polarisation reaches 1 per μm at 2.89 eV, and each has done so by 3.55 eV. But they don't all reach it at once until 3.75 eV.", "Up to 10 eV, the mean ε₂, smoothed by 0.1 eV, has peaks of 0.18 at 3.1 eV, 5.0 at 5.9 eV and 6.5 at 8.2 eV.", "Sunlight (AM1.5G) offers 3.1 mA/cm² above the band gap of 2.81 eV, of which a film 500 nm thick on a mirror, with no reflection at its front, absorbs 1.8. With only the radiative loss of a perfect absorber with that gap, a film's efficiency would be 4.0%.", "In a magnet one shift for all transitions is crude, and those within an ion's own shell, which colour many such crystals, are missing. With Np, spin–orbit coupling could lower the edge by anything from almost nothing to about 1.2 eV, and no value from this spectrum is corrected for that. If p, d or f levels of Np form a band edge, spin–orbit coupling mixes them, which can brighten a weak or forbidden transition, though not one that parity forbids, and can shrink the spread between polarisations. r²SCAN+rVV10 misplaces the f levels of La and Np, so the transitions from or to them are unreliable.", "The remaining notes are on the crystal's structure and ground state.", "The magnetic order is undecided, since the lowest states are too close to rank with confidence. The spins lie 7.3 Å or more apart and hardly couple, so they would be paramagnetic at all but the lowest temperatures.", "The gap depends on the order: in r²SCAN+rVV10 and on the same k-points, another state, with opposed spins and no net moment, has a gap that is 0.08 eV wider."]}, "run_times": {"this_property": ["HSE06 single point with band energies, 2 runs (11 atoms, 3×3×3 k-mesh, bands at 6 k-points, spin-polarised): 8.2 to 8.8 min each on 16 vCPUs (Intel Xeon).", "PBEsol+U single point, 3 runs (11 atoms, 8 k-points, spin-polarised): 21 to 66 s each on 4 vCPUs (Intel Xeon), summing to 2.3 min.", "PBEsol+U search for the lowest filling of the orbitals (11 atoms, 8 k-points, spin-polarised, light settings): 58 s on 4 vCPUs (Intel Xeon).", "r²SCAN+rVV10 single point with independent-particle optics, 2 runs (11 atoms, 144 k-points, spin-polarised): 1.9 min (1 k-point for the optics, 55 empty bands) and 9.3 min (98 empty bands, k·p interpolation between the k-points) on 16 vCPUs.", "Together these used 7.7 vCPU-hours."]}}